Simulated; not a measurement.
{"series": "Ions by the loss of all but C2F3 from the trifluorovinyl compounds C2F3X, in the gas", "what_changes": "the group X", "about": "These values are gathered from the members' own records, and the series may have further members that aren't given here. A pair of members is compared in the methods that have both. The methods disagree on it if two put it in opposite orders, each by more than any stated margin, and it's otherwise too close to tell if one is within that margin. Signs are counted likewise. A percentage is null where the mean size is within the margin. Agreement between methods doesn't show that they're right.", "quantities": [{"quantity": "the threshold at 0 K of dissociative attachment, with the electron on what is lost, in eV", "methods_and_checks": ["A threshold is the least energy that an electron has to bring for the parts at rest, with no barrier or resonance calculated, and a negative one means that the step gives out energy. Single points in PySCF, in a triple-zeta basis with diffuse functions (quadruple zeta for CCSD(T)), on ωB97X-D3(BJ) structures, with a shared spin–orbit shift and, unless the value is vertical, zero-point energy. A member may never have been made. Each ion has the lowest form that any start reached. Other isomers weren't searched for, and may lie lower. Thresholds of attachment aren't checked against measurements."], "members": [{"member": "e⁻ + C2HF3 → C2F3 + H⁻", "ωB97M-V": 4.28, "PBE0-D3(BJ)": 4.27, "r²SCAN-D4": 4.11, "B2GP-PLYP-D3(BJ)": 4.47, "CCSD(T)": 4.3}, {"member": "e⁻ + C2F4 → C2F3 + F⁻", "ωB97M-V": 2.16, "PBE0-D3(BJ)": 2.13, "r²SCAN-D4": 2.02, "B2GP-PLYP-D3(BJ)": 2.02, "CCSD(T)": 2.07}, {"member": "e⁻ + C2F3Cl → C2F3 + Cl⁻", "ωB97M-V": 0.64, "PBE0-D3(BJ)": 0.62, "r²SCAN-D4": 0.48, "B2GP-PLYP-D3(BJ)": 0.59, "CCSD(T)": 0.6}, {"member": "e⁻ + C2F3Br → C2F3 + Br⁻", "ωB97M-V": 0.25, "PBE0-D3(BJ)": 0.21, "r²SCAN-D4": 0.08, "B2GP-PLYP-D3(BJ)": 0.22, "CCSD(T)": 0.21}, {"member": "e⁻ + C2F3I → C2F3 + I⁻", "ωB97M-V": -0.05, "PBE0-D3(BJ)": -0.1, "r²SCAN-D4": -0.23, "B2GP-PLYP-D3(BJ)": -0.04, "CCSD(T)": -0.08}, {"member": "e⁻ + C3F6 → C2F3 + CF3⁻", "ωB97M-V": 2.95, "PBE0-D3(BJ)": 3.01, "r²SCAN-D4": 2.87, "B2GP-PLYP-D3(BJ)": 2.97, "CCSD(T)": 2.95}], "agreement": {"margin": 0.05, "all methods": {"on_each_member's_sign": {"agree": 5, "disagree": 0, "too_close_to_tell": 1}, "on_each_pair's_order": {"agree": 15, "disagree": 0}}, "PBE0-D3(BJ) against ωB97M-V": {"on_each_member's_sign": {"agree": 5, "disagree": 0, "too_close_to_tell": 1}, "on_each_pair's_order": {"agree": 15, "disagree": 0}, "mean_difference": -0.015, "mean_absolute_difference_as_percent_of_the_mean_size": 2.0, "mean_absolute_difference_in_changes_between_members_as_percent_of_their_mean_size": 2.1}, "r²SCAN-D4 against ωB97M-V": {"on_each_member's_sign": {"agree": 5, "disagree": 0, "too_close_to_tell": 1}, "on_each_pair's_order": {"agree": 15, "disagree": 0}, "mean_difference": -0.15, "mean_absolute_difference_as_percent_of_the_mean_size": 8.7, "mean_absolute_difference_in_changes_between_members_as_percent_of_their_mean_size": 1.9}, "B2GP-PLYP-D3(BJ) against ωB97M-V": {"on_each_member's_sign": {"agree": 5, "disagree": 0, "too_close_to_tell": 1}, "on_each_pair's_order": {"agree": 15, "disagree": 0}, "mean_difference": 0.0, "mean_absolute_difference_as_percent_of_the_mean_size": 4.3, "mean_absolute_difference_in_changes_between_members_as_percent_of_their_mean_size": 6.1}, "CCSD(T) against ωB97M-V": {"on_each_member's_sign": {"agree": 5, "disagree": 0, "too_close_to_tell": 1}, "on_each_pair's_order": {"agree": 15, "disagree": 0}, "mean_difference": -0.03, "mean_absolute_difference_as_percent_of_the_mean_size": 2.1, "mean_absolute_difference_in_changes_between_members_as_percent_of_their_mean_size": 2.2}}}, {"quantity": "the threshold at 0 K of dissociative ionisation, in eV", "methods_and_checks": ["A threshold is the least energy that an electron has to bring for the parts at rest, with no barrier or resonance calculated, and a negative one means that the step gives out energy. Single points in PySCF, in a triple-zeta basis with diffuse functions (quadruple zeta for CCSD(T)), on ωB97X-D3(BJ) structures, with a shared spin–orbit shift and, unless the value is vertical, zero-point energy. A member may never have been made. Each ion has the lowest form that any start reached. Other isomers weren't searched for, and may lie lower. The check that follows covers only the members that are marked as within it. On 16 measured thresholds of dissociative ionisation (of halomethanes, three hydrides and three carbonyls), ωB97M-V is off by a mean of 0.25 eV (2.1%), which passes the limit of 3% that was set beforehand, as do its trends."], "members": [{"member": "e⁻ + C2HF3 → C2F3⁺ + H + 2 e⁻", "note": "It's within the check. The singlet of C2F3⁺ lies too close to its triplet to be sure of its spin.", "ωB97M-V": 14.92, "PBE0-D3(BJ)": 14.69, "r²SCAN-D4": 14.49, "B2GP-PLYP-D3(BJ)": 14.91, "CCSD(T)": 15.13}, {"member": "e⁻ + C2F4 → C2F3⁺ + F + 2 e⁻", "note": "It's within the check. The singlet of C2F3⁺ lies too close to its triplet to be sure of its spin.", "ωB97M-V": 15.37, "PBE0-D3(BJ)": 15.18, "r²SCAN-D4": 15.01, "B2GP-PLYP-D3(BJ)": 15.3, "CCSD(T)": 15.52}, {"member": "e⁻ + C2F3Cl → C2F3⁺ + Cl + 2 e⁻", "note": "It's within the check. The singlet of C2F3⁺ lies too close to its triplet to be sure of its spin.", "ωB97M-V": 14.1, "PBE0-D3(BJ)": 13.97, "r²SCAN-D4": 13.76, "B2GP-PLYP-D3(BJ)": 14.03, "CCSD(T)": 14.23}, {"member": "e⁻ + C2F3Br → C2F3⁺ + Br + 2 e⁻", "note": "It's within the check. The singlet of C2F3⁺ lies too close to its triplet to be sure of its spin.", "ωB97M-V": 13.35, "PBE0-D3(BJ)": 13.3, "r²SCAN-D4": 13.11, "B2GP-PLYP-D3(BJ)": 13.38, "CCSD(T)": 13.57}, {"member": "e⁻ + C2F3I → C2F3⁺ + I + 2 e⁻", "note": "It's within the check. The singlet of C2F3⁺ lies too close to its triplet to be sure of its spin.", "ωB97M-V": 12.74, "PBE0-D3(BJ)": 12.7, "r²SCAN-D4": 12.48, "B2GP-PLYP-D3(BJ)": 12.81, "CCSD(T)": 12.97}, {"member": "e⁻ + C3F6 → C2F3⁺ + CF3 + 2 e⁻", "note": "It's within the check. The singlet of C2F3⁺ lies too close to its triplet to be sure of its spin.", "ωB97M-V": 14.65, "PBE0-D3(BJ)": 14.34, "r²SCAN-D4": 14.08, "B2GP-PLYP-D3(BJ)": 14.56, "CCSD(T)": 14.83}], "agreement": {"margin": 0.05, "all methods": {"on_each_member's_sign": {"agree": 6, "disagree": 0}, "on_each_pair's_order": {"agree": 15, "disagree": 0}}, "PBE0-D3(BJ) against ωB97M-V": {"on_each_member's_sign": {"agree": 6, "disagree": 0}, "on_each_pair's_order": {"agree": 15, "disagree": 0}, "mean_difference": -0.158, "mean_absolute_difference_as_percent_of_the_mean_size": 1.1, "mean_absolute_difference_in_changes_between_members_as_percent_of_their_mean_size": 10.6}, "r²SCAN-D4 against ωB97M-V": {"on_each_member's_sign": {"agree": 6, "disagree": 0}, "on_each_pair's_order": {"agree": 15, "disagree": 0}, "mean_difference": -0.367, "mean_absolute_difference_as_percent_of_the_mean_size": 2.6, "mean_absolute_difference_in_changes_between_members_as_percent_of_their_mean_size": 11.8}, "B2GP-PLYP-D3(BJ) against ωB97M-V": {"on_each_member's_sign": {"agree": 6, "disagree": 0}, "on_each_pair's_order": {"agree": 15, "disagree": 0}, "mean_difference": -0.0233, "mean_absolute_difference_as_percent_of_the_mean_size": 0.4, "mean_absolute_difference_in_changes_between_members_as_percent_of_their_mean_size": 6.3}, "CCSD(T) against ωB97M-V": {"on_each_member's_sign": {"agree": 6, "disagree": 0}, "on_each_pair's_order": {"agree": 15, "disagree": 0}, "mean_difference": 0.187, "mean_absolute_difference_as_percent_of_the_mean_size": 1.3, "mean_absolute_difference_in_changes_between_members_as_percent_of_their_mean_size": 4.0}}}, {"quantity": "the threshold at 0 K of dissociative attachment, with the electron on what remains, in eV", "methods_and_checks": ["A threshold is the least energy that an electron has to bring for the parts at rest, with no barrier or resonance calculated, and a negative one means that the step gives out energy. Single points in PySCF, in a triple-zeta basis with diffuse functions (quadruple zeta for CCSD(T)), on ωB97X-D3(BJ) structures, with a shared spin–orbit shift and, unless the value is vertical, zero-point energy. A member may never have been made. Each ion has the lowest form that any start reached. Other isomers weren't searched for, and may lie lower. Thresholds of attachment aren't checked against measurements."], "members": [{"member": "e⁻ + C2HF3 → C2F3⁻ + H", "ωB97M-V": 2.62, "PBE0-D3(BJ)": 2.73, "r²SCAN-D4": 2.68, "B2GP-PLYP-D3(BJ)": 2.66, "CCSD(T)": 2.64}, {"member": "e⁻ + C2F4 → C2F3⁻ + F", "ωB97M-V": 3.07, "PBE0-D3(BJ)": 3.23, "r²SCAN-D4": 3.2, "B2GP-PLYP-D3(BJ)": 3.05, "CCSD(T)": 3.03}, {"member": "e⁻ + C2F3Cl → C2F3⁻ + Cl", "ωB97M-V": 1.8, "PBE0-D3(BJ)": 2.01, "r²SCAN-D4": 1.95, "B2GP-PLYP-D3(BJ)": 1.77, "CCSD(T)": 1.74}, {"member": "e⁻ + C2F3Br → C2F3⁻ + Br", "ωB97M-V": 1.06, "PBE0-D3(BJ)": 1.35, "r²SCAN-D4": 1.3, "B2GP-PLYP-D3(BJ)": 1.13, "CCSD(T)": 1.08}, {"member": "e⁻ + C2F3I → C2F3⁻ + I", "ωB97M-V": 0.45, "PBE0-D3(BJ)": 0.74, "r²SCAN-D4": 0.67, "B2GP-PLYP-D3(BJ)": 0.55, "CCSD(T)": 0.48}, {"member": "e⁻ + C3F6 → C2F3⁻ + CF3", "ωB97M-V": 2.36, "PBE0-D3(BJ)": 2.39, "r²SCAN-D4": 2.27, "B2GP-PLYP-D3(BJ)": 2.3, "CCSD(T)": 2.34}], "agreement": {"margin": 0.05, "all methods": {"on_each_member's_sign": {"agree": 6, "disagree": 0}, "on_each_pair's_order": {"agree": 15, "disagree": 0}}, "PBE0-D3(BJ) against ωB97M-V": {"on_each_member's_sign": {"agree": 6, "disagree": 0}, "on_each_pair's_order": {"agree": 15, "disagree": 0}, "mean_difference": 0.182, "mean_absolute_difference_as_percent_of_the_mean_size": 9.6, "mean_absolute_difference_in_changes_between_members_as_percent_of_their_mean_size": 10.3}, "r²SCAN-D4 against ωB97M-V": {"on_each_member's_sign": {"agree": 6, "disagree": 0}, "on_each_pair's_order": {"agree": 15, "disagree": 0}, "mean_difference": 0.118, "mean_absolute_difference_as_percent_of_the_mean_size": 7.8, "mean_absolute_difference_in_changes_between_members_as_percent_of_their_mean_size": 11.7}, "B2GP-PLYP-D3(BJ) against ωB97M-V": {"on_each_member's_sign": {"agree": 6, "disagree": 0}, "on_each_pair's_order": {"agree": 15, "disagree": 0}, "mean_difference": 0.0167, "mean_absolute_difference_as_percent_of_the_mean_size": 2.8, "mean_absolute_difference_in_changes_between_members_as_percent_of_their_mean_size": 6.3}, "CCSD(T) against ωB97M-V": {"on_each_member's_sign": {"agree": 6, "disagree": 0}, "on_each_pair's_order": {"agree": 15, "disagree": 0}, "mean_difference": -0.00833, "mean_absolute_difference_as_percent_of_the_mean_size": 1.7, "mean_absolute_difference_in_changes_between_members_as_percent_of_their_mean_size": 3.7}}}]}